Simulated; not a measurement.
{"film": "amorphous In–Ga oxide (In:Ga = 1:5)", "defect": "an oxygen vacancy", "method": "Plane-wave PAW DFT in VASP 6.6.1, with the potentials In_d, Ga_d_GW, Zn, O and H, at 450 eV, in a periodic amorphous cell of about 72 metal atoms, made self-consistent at the one k-point (¼, ¼, ¼). Each run begins with a rough one in PBEsol, which in a charged cell gives a BRMIX warning, as it starts from neutral atoms. Every run is a single point at a structure that r²SCAN relaxed in our DFT code, in a cell that a learned potential had quenched. A defect's structure is a minimum from a search about one site. It needn't be the lowest there, nor its charge the stable one. The cell has one defect for about 100 O, and a uniform background cancels any charge. Its O are matched to the perfect film's by the least movement, which also names any vacant site, and a distance from the defect is from the nearest of that site and its H. The O K edge is the absorption of X-rays by one O's 1s electron, in the dipole approximation, as the mean of three polarisations. The cell is made self-consistent, without spin, with a whole 1s electron or half of one taken from that O and from the cell, in the meta-GGA r²SCAN or LAK. With that density held, the empty levels are found at four special k-points. A line's energy is its level, plus the cost in total energy of the whole hole in the same functional, plus one constant for each method, which puts crystalline ZnO's highest peak at 537.6 eV, the median of seven published spectra, which span 1.1 eV. Lines are Gaussians, 1 eV wide at half height, and there are no vibrations or excitations of a second electron. Everything is for 528 to 548 eV. The edge is where the cross-section first reaches 0.25 Mb, the mean energy is weighted by it, and a peak is a maximum that stands out by 3% of the highest. An initial-state shift is the depth of r²SCAN's 1s level with no hole, less the mean in the perfect cell. For that, the levels of the half of the atoms that lie furthest from the defect are aligned with the perfect cell's. The O is the hydroxyl's, or at a vacancy the one within 4 Å whose level the vacancy changes most, up or down. It's compared with the O at the same site of the perfect film. A film's spectrum would be the mean over all its O. In, Ga and Zn count as bonded to O within 2.65, 2.35 and 2.5 Å, and to H within 2.45, 2.2 and 2.25, and H to O within 1.3.", "film's_making": "The film is modelled by 8 cubic, periodic and stoichiometric cells of 180 atoms, with no surface and no hydrogen of their own. A learned potential cooled each from a melt, at 10 K/ps from 1,900 to 700 K, at no pressure. r²SCAN relaxed the cells to zero pressure, though a cube keeps a shear stress of about 1 GPa, and aged them: it put a vacancy (neutral, and +2) or a proton at each O, or a hydride beside each metal atom, relaxed, undid that and relaxed again, and kept any form that was over 0.04 eV lower with no O–O or metal–metal bond. A wider search can still find lower ones. A sputtered or ALD film isn't made so, and its structure may differ.", "known_errors": "At three sites in r²SCAN with a whole hole, a 3×3×3 mesh in place of the four k-points changed the cross-section by 1% on average, and moved the edge and peaks by at most 0.1 eV, though a faint peak can come or go. No larger cell was tried, and no second code has repeated a spectrum.", "lab_check": "Six measured peaks of crystalline β-Ga₂O₃, In₂O₃ and Mg(OH)₂ were compared with our nearest ones. On the scale that we had fixed beforehand, from the highest peaks of ZnO and MgO, r²SCAN's with a whole hole were 1.0 eV off on average, or 30% of the peaks' spacing, which misses our bar of 15%. That matched different peaks of MgO, so after seeing the spectra we set the scale here on ZnO alone. On it the miss is 0.5 eV (15%) with a whole hole in either functional, which is no fresh test. Half a hole does as well on the oxides, but gives no separate first peak in the hydroxide. The heights weren't checked, and we found no measured spectrum of a film like these or of a defect.", "series": "O K edges: oxygen vacancies in amorphous In–Ga oxide (In:Ga = 1:5)", "cell": {"name": "cell 7, site 123", "atoms_with_no_defect": "In12 Ga60 O108", "side_Å": 12.94, "film's_density_g/cm³": 5.5}, "charge": "0", "metals_about_the_vacant_site_in_the_perfect_film": "In2Ga2", "atoms_within_4_Å_of_the_defect_or_described_below,_by_their_numbers_in_this_cell,_xyz_in_Å": "the vacant site: 0.00 0.00 0.00; Ga 15: -0.62 0.56 0.62; O 110: 1.15 1.37 0.73; Ga 44: 1.81 0.74 -0.92; In 0: -1.52 -1.18 -1.12; O 138: -0.59 -0.61 2.22; O 169: 2.39 -0.89 -0.15; O 151: 0.57 0.98 -2.32; In 1: 1.66 -1.16 1.89; O 88: -1.99 1.78 0.90; O 103: 0.14 -1.98 -2.15; Ga 59: -1.17 1.90 -2.24; O 154: -2.37 0.55 -2.12; O 108: -1.58 -2.88 0.46; O 111: -0.64 3.12 -0.95; Ga 36: -2.00 -1.90 1.96; O 162: 1.34 -3.09 0.80; Ga 64: 1.49 2.00 2.55; O 97: -3.36 -0.94 1.14; In 7: 0.93 -0.73 -3.62; Ga 49: 2.69 -2.70 -0.52; O 82: 2.03 0.37 3.25; O 119: -0.17 2.26 3.14; Ga 24: -3.39 0.88 1.71; Ga 28: -0.19 -3.96 0.03; O 142: 3.42 1.12 -1.74", "O": "atom 119", "is": "the most changed O within 4 Å", "neighbours_(and_how_many_O_each_metal_has)": "Ga at 1.78 Å (5 O), Ga at 1.78 Å (4 O)", "from_the_defect_Å": 3.88, "in_the_perfect_film": "Ga at 1.86 Å (4 O), Ga at 1.89 Å (4 O), Ga at 1.95 Å (5 O)", "moved_from_there_Å": 0.7, "initial-state_shift_in_r²SCAN_eV": -0.9, "of_which_the_change_from_the_perfect_film_eV": -1.08, "absorption_in_the_perfect_film": {"cross-section_in_Mb_at_every_0.5_eV_from_528_eV": {"r²SCAN, whole hole": "0.00 0.00 0.00 0.00 0.00 0.00 0.00 0.02 0.05 0.12 0.27 0.63 1.20 1.45 1.15 0.97 1.06 0.98 0.77 0.70 0.69 0.66 0.61 0.62 0.64 0.64 0.58 0.48 0.41 0.37 0.36 0.36 0.37 0.38 0.40 0.38 0.34 0.33 0.35 0.36 0.34", "r²SCAN, half a hole": "0.00 0.00 0.00 0.00 0.00 0.00 0.01 0.03 0.07 0.11 0.20 0.39 0.75 1.09 1.13 1.17 1.29 1.20 1.04 0.96 0.87 0.78 0.77 0.82 0.84 0.83 0.76 0.64 0.57 0.53 0.49 0.44 0.42 0.47 0.48 0.44 0.40 0.40 0.42 0.40 0.36", "LAK, whole hole": "0.00 0.00 0.00 0.00 0.00 0.00 0.00 0.02 0.05 0.13 0.30 0.67 1.21 1.39 1.09 0.99 1.08 0.93 0.70 0.64 0.66 0.62 0.56 0.58 0.62 0.62 0.56 0.48 0.41 0.37 0.36 0.36 0.36 0.35 0.38 0.38 0.34 0.33 0.34 0.35 0.33"}, "peaks_in_eV_(and_Mb)": {"r²SCAN, whole hole": "534.4 (1.46), 536.1 (1.07), 545.0 (0.40)", "r²SCAN, half a hole": "536.0 (1.30), 540.0 (0.84), 544.8 (0.48)", "LAK, whole hole": "534.4 (1.40), 536.0 (1.08), 540.2 (0.62)"}, "edge_eV": {"r²SCAN, whole hole": 532.95, "r²SCAN, half a hole": 533.18, "LAK, whole hole": 532.89}, "mean_energy_eV": {"r²SCAN, whole hole": 538.72, "r²SCAN, half a hole": 539.19, "LAK, whole hole": 538.71}}, "absorption_with_the_defect": {"cross-section_in_Mb_at_every_0.5_eV_from_528_eV": {"r²SCAN, whole hole": "0.00 0.00 0.00 0.00 0.00 0.03 0.10 0.21 0.33 0.52 0.81 0.93 0.82 0.74 0.70 0.71 0.79 0.85 0.85 0.91 0.90 0.74 0.62 0.57 0.45 0.35 0.31 0.30 0.34 0.38 0.41 0.41 0.41 0.43 0.43 0.37 0.33 0.32 0.33 0.37 0.40", "r²SCAN, half a hole": "0.00 0.00 0.00 0.00 0.02 0.05 0.11 0.17 0.23 0.36 0.59 0.76 0.90 0.98 0.81 0.70 0.77 0.86 0.95 1.09 1.10 1.01 0.97 0.85 0.61 0.47 0.43 0.44 0.45 0.46 0.46 0.47 0.51 0.53 0.48 0.41 0.38 0.36 0.38 0.40 0.44", "LAK, whole hole": "0.00 0.00 0.00 0.00 0.00 0.03 0.11 0.22 0.32 0.52 0.78 0.88 0.80 0.78 0.75 0.73 0.78 0.79 0.80 0.87 0.87 0.72 0.59 0.53 0.44 0.35 0.31 0.30 0.35 0.39 0.41 0.40 0.39 0.40 0.41 0.36 0.32 0.31 0.32 0.36 0.39"}, "peaks_in_eV_(and_Mb)": {"r²SCAN, whole hole": "533.4 (0.93), 537.7 (0.92), 544.7 (0.44)", "r²SCAN, half a hole": "534.4 (0.98), 537.7 (1.12), 544.4 (0.53)", "LAK, whole hole": "533.4 (0.89), 537.7 (0.89), 543.1 (0.41)"}, "edge_eV": {"r²SCAN, whole hole": 531.66, "r²SCAN, half a hole": 532.13, "LAK, whole hole": 531.67}, "mean_energy_eV": {"r²SCAN, whole hole": 538.48, "r²SCAN, half a hole": 538.86, "LAK, whole hole": 538.45}}, "change_from_the_perfect_film_eV": {"edge": {"r²SCAN, whole hole": -1.29, "r²SCAN, half a hole": -1.06, "LAK, whole hole": -1.23}, "mean energy": {"r²SCAN, whole hole": -0.24, "r²SCAN, half a hole": -0.33, "LAK, whole hole": -0.26}}, "run_times": ["r²SCAN ground state, with core levels and field gradients, in VASP, 2 runs (179 to 180 atoms): 568 to 694 s each on 16 vCPUs (AMD EPYC, Intel Xeon).", "r²SCAN single point with a core hole, and its absorption at that density, in VASP, 2 runs (179 to 180 atoms): 2,668 to 2,844 s each on 16 vCPUs (AMD EPYC, Intel Xeon).", "r²SCAN single point with half a core hole, and its absorption at that density, in VASP, 2 runs (179 to 180 atoms): 2,711 to 2,779 s each on 16 vCPUs (AMD EPYC, Intel Xeon).", "LAK single point with a core hole, and its absorption at that density, in VASP, 2 runs (179 to 180 atoms): 2,577 to 3,480 s each on 16 vCPUs (AMD EPYC).", "LAK ground state, with core levels and field gradients, in VASP, 2 runs (179 to 180 atoms): 754 to 1,175 s each on 16 vCPUs (AMD EPYC, Intel Xeon)."]}